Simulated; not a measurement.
{"title": "InCH₃(g) → InCH₃*, on AlN(0001)-2×2 with Al adatoms", "sort": "adsorption of a growth species", "process": "epitaxy on AlN from the vapour, or its doping, pretreatment or contamination", "equation": "InCH₃(g) → InCH₃*", "surface": "AlN(0001)-2×2 with Al adatoms: the face that ends in Al, with one adatom over a second-layer atom (the T4 site) and one rest atom in each 2×2 unit. It is clean. In the equation, * marks a group on the surface.", "molecules": ["monomethylindium"], "series": [{"series": "adsorption of a growth species, as the reaction changes (crystal: AlN; face: (0001)-2×2 with metal adatoms; cover: none)", "what_changes": "the reaction", "here": "InCH₃(g) → InCH₃*"}, {"series": "adsorption of a growth species, as the crystal changes (reaction: InCH₃(g) → InCH₃*; face: (0001)-2×2 with metal adatoms; cover: none)", "what_changes": "the crystal", "here": "AlN"}, {"series": "adsorption of a growth species, as the face changes (reaction: InCH₃(g) → InCH₃*; crystal: AlN; cover: none)", "what_changes": "the face", "here": "(0001)-2×2 with metal adatoms"}], "method": {"slab": "The slab has 8 atomic layers, and was built at the bulk's r²SCAN+rVV10 lattice constants. Its lowest two layers are held, as is the underside's ending of H on three dangling bonds in four and BF₃ on the fourth. The top's reconstruction and cover were chosen, and weren't tested against others. For this record DFT relaxed all but the 45 held atoms of the slab's 120 (Al₅₁B₃N₄₈H₉F₉), in a periodic cell of 10.75 by 10.75 Å at 120° (1.00 nm²) that is 30 Å high.", "dft": "Plane-wave PAW DFT in our DFT code, with a cutoff of 570 eV (around which the plane waves fade out), a 2×2 mesh of k-points shifted from Γ by 0.5 and 0.5 of a step, Gaussian smearing of 0.02 eV and a dipole correction. Each gas is one molecule in a box, at the same cutoff. Structures were converged on r²SCAN+rVV10's own forces, to 0.03 eV/Å unless a doubt says otherwise, by our optimiser, in which a learned potential only chooses the next point. Each energy is then a single point with a search for lower electronic states, magnetic ones included. The values in HSE06-D3(BJ), rev-vdW-DF2, RPBE and ωB97M-V are such single points on r²SCAN+rVV10's structures, and not those methods' own minima or saddles. RPBE has no dispersion term, so can put a state that dispersion binds, as it does a large adsorbed molecule, far too high.", "search": "Where a state's sites or forms were searched, that was done with the potential PET-MAD (PET-MAD-S 1.6, learned from r²SCAN without spin), with D3(BJ) added. DFT relaxed the lowest few, and its lowest is given, passing over any that were seen to have split or swapped atoms. A lower form may exist."}, "known_errors": ["This sort of step hasn't been checked against measurements. Where 17 of our saddles' energies from the gas were set against experiments, mostly for small molecules on silicon and metals, r²SCAN+rVV10 was off by 0.38 eV on average (70% of their mean size), and too low in 16. On the same structures the error was 0.30 eV (55%) in rev-vdW-DF2, 0.28 eV (51%) in RPBE.", "On our structures, mostly of non-metals, VASP's single points repeated 133 of r²SCAN+rVV10's barriers to 0.008 eV on average (1% of their mean size), and 159 reaction energies to 0.012 eV (1%). A finer k-mesh moved such values by under 0.01 eV on average (under 1%), and by 0.17 eV at most.", "Energies are electronic ones, extrapolated to no smearing, with no zero-point, thermal or entropy terms and no spin–orbit coupling. They hold for this slab and coverage, and the slab's size wasn't varied for this case."], "values": [{"quantity": "adsorption energy", "definition": "The energy with the molecule in the lowest place that was found, less that of the surface and the molecule apart, so it's negative where it binds. No path from the gas was calculated.", "eV": {"r²SCAN+rVV10": -2.57, "HSE06-D3(BJ)": -2.77, "rev-vdW-DF2": -2.27, "RPBE": -1.75}, "agreement": "The slab's 3 methods with dispersion agree on the sign, and span 0.50 eV, or 19% of r²SCAN+rVV10's value. RPBE, without dispersion, has the same sign as r²SCAN+rVV10."}], "states": {"about": "All of these are r²SCAN+rVV10's, unless a key names another method. An atom's number is its place in the cell, and a bonded neighbour is any atom within about 1.3 times the sum of the covalent radii, which at a saddle can be a mere contact. Bader's charges are left out where their basins were doubtful, and on a slab with covalent bonds between like atoms, where their signs can mislead. Löwdin's are on another scale, and are too positive by the electrons that their orbitals miss, as their mean shows. A slab's gap and edges are those of the whole thin slab at its k-points, surface states and underside included, so they aren't the material's own. Those points omit Γ, so they can overstate even the slab's gap, and serve only to compare states. Where a molecule has no bound empty level, its LUMO is a state of its box. The dipole is the whole cell's, and is positive where its positive end is on top.", "each": [{"state": "the surface", "formula": "Al₅₁B₃N₄₈H₉F₉", "forms_relaxed_by_dft": 1, "loewdin_charges_e": {"mean of all atoms": 0.03}, "gap_eV": {"r²SCAN+rVV10": 1.52, "HSE06-D3(BJ)": 1.89}, "band_edges_from_the_vacuum_eV": {"r²SCAN+rVV10": {"highest_filled": -4.49, "lowest_empty": -2.97}, "HSE06-D3(BJ)": {"highest_filled": -4.64, "lowest_empty": -2.75}}, "dipole_e_Å": 0.71}, {"state": "InCH₃ in the gas", "formula": "InCH₃", "bonded_neighbours_Å": {"In1": "C2 2.23", "C2": "H4 1.09, H5 1.09, H3 1.09, In1 2.23"}, "bader_charges_e": {"In1": 0.51, "C2": -0.44}, "loewdin_charges_e": {"In1": 0.42, "C2": -0.84, "mean of all atoms": 0.03}, "homo_lumo_gap_eV": {"r²SCAN+rVV10": 2.76, "HSE06-D3(BJ)": 3.22}}, {"state": "InCH₃ on the surface", "formula": "Al₅₁InB₃CH₁₂N₄₈F₉", "forms_relaxed_by_dft": 6, "bonded_neighbours_Å": {"In121": "C122 2.17, Al8 2.58, Al119 3.27, Al120 3.31", "C122": "H123 1.09, H124 1.09, H125 1.09, In121 2.17"}, "loewdin_charges_e": {"In121": 0.37, "C122": -0.76, "mean of all atoms": 0.03}, "gap_eV": {"r²SCAN+rVV10": 1.07, "HSE06-D3(BJ)": 1.43}, "band_edges_from_the_vacuum_eV": {"r²SCAN+rVV10": {"highest_filled": -4.1, "lowest_empty": -3.02}, "HSE06-D3(BJ)": {"highest_filled": -4.22, "lowest_empty": -2.79}}, "dipole_e_Å": 0.75, "positions_Å": "Al8 6.27 4.66 16.12; Al119 4.48 1.55 17.99; Al120 9.85 4.65 17.99; In121 6.68 3.90 18.55; C122 6.94 3.45 20.66; H123 7.34 2.44 20.77; H124 7.63 4.16 21.11; H125 5.98 3.52 21.17"}]}, "run_times": ["relaxations with the learned potential PET-MAD and D3(BJ) (125 atoms): 105 s on 8 vCPUs (AMD EPYC).", "r²SCAN+rVV10 relaxation in our DFT code, with the learned potential PET-MAD choosing the steps, 7 runs (120 to 125 atoms): 121 to 974 s each on 16 vCPUs (AMD EPYC, Intel Xeon).", "r²SCAN+rVV10 single point in our DFT code, with a search for lower electronic states, 7 runs (120 to 125 atoms): 161 to 329 s each on 16 vCPUs (AMD EPYC, Intel Xeon).", "rev-vdW-DF2 single point in our DFT code, with a search for lower electronic states, 2 runs (120 to 125 atoms): 136 to 322 s each on 16 vCPUs (AMD EPYC).", "RPBE single point in our DFT code, with a search for lower electronic states, 2 runs (120 to 125 atoms): 84 to 102 s each on 16 vCPUs (AMD EPYC, AMD EPYC 9755).", "HSE06-D3(BJ) single point in our DFT code, with a search for lower electronic states, 2 runs (120 to 125 atoms): 664 to 1,430 s each on 16 vCPUs (AMD EPYC, Intel Xeon).", "ωB97M-V single point in our DFT code, with a search for lower electronic states (120 atoms): 5,144 s on 16 vCPUs (AMD EPYC 9755).", "r²SCAN+rVV10 relaxation of a molecule in our DFT code, with the learned potential PET-MAD choosing the steps (5 atoms): 23 s on 8 vCPUs (AMD EPYC).", "r²SCAN+rVV10 single point of a molecule in our DFT code, with a search for lower electronic states (5 atoms): 34 s on 8 vCPUs (AMD EPYC).", "rev-vdW-DF2 single point of a molecule in our DFT code, with a search for lower electronic states (5 atoms): 37 s on 8 vCPUs (Intel Xeon).", "RPBE single point of a molecule in our DFT code, with a search for lower electronic states (5 atoms): 22 s on 8 vCPUs (Intel Xeon).", "HSE06-D3(BJ) single point of a molecule in our DFT code, with a search for lower electronic states (5 atoms): 44 s on 8 vCPUs (Intel Xeon).", "ωB97M-V single point of a molecule in our DFT code, with a search for lower electronic states (5 atoms): 108 s on 8 vCPUs (Intel Xeon)."]}